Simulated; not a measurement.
{"material": "P6₃/mmc RhTe(10-10) on P-6m2 WN(10-10)", "family": "joints between two conductors", "design": {"substrate": "WN", "film": "RhTe", "fit": 1}, "method": "One abrupt interface between two stoichiometric slabs in vacuum, at 0 K, with the film strained to the substrate. Indices are on the axes of each space group's standard setting. Each crystal was relaxed beforehand in r²SCAN+rVV10 in VASP. The learned potential PET-MAD ranked its faces and endings, and with D3 chose the arrangement, and but for magnetic metals and some other magnets set the film's thinning and inner displacements and each slab's far face, which DFT holds as they are. r²SCAN+rVV10 in our DFT code (PAW, 480 eV, dipole correction) relaxed up to 6 Å on each side of the interface, and the same atoms of each slab alone, for up to three pairs of endings. The values are those of the pair with the highest work of separation less the cost of its two cuts, which is the potential's less what the bare slabs gain in DFT.", "check_against_measurements": {"summary": "The works were compared with published values for 30 pairs. The 6 pairs of solid elements, whose values rest on estimated surface energies, were 0.27 J/m² off (root mean square), but the 24 of a metal on a carbide, nitride or boride, mostly measured as liquid drops and then raised by 28% (the median by which the solid metals' calculated surface energies exceed their liquids' measured surface tensions), were 1.3 J/m² too high on average, and their differences hardly beat predicting none (1.15 against 1.26 J/m²). The work functions of 41 faces, nearly all of elements, were 0.31 eV off, and 0.11 eV too low on average. Works between other compounds, and the distance, are unchecked. About a fifth of the library was added after this comparison: most of its magnets, ordered alloys and semimetals, every crystal of over 24 atoms, and those with Pr, Nd or a noble gas.", "properties": {"work of separation": {"bar": "missed, with an error in a change of 1.18 J/m², against a bar of 0.45 and 1.44 for predicting no change", "least_change_taken_as_resolved": "1.45 J/m²"}, "contact potential": {"bar": "missed, with an error in a change of 0.41 eV, against a bar of 0.30 and 0.82 for predicting no change", "least_change_taken_as_resolved": "0.45 eV"}}}, "warnings": ["Nothing tests how far the two crystals would react in time, or whether this interface could be grown. Other faces, endings or oxygen contents can give very different values."], "substrate": {"formula": "WN", "space_group": "P-6m2", "lattice_lengths_A": [2.845, 2.845, 2.888], "face": "(10-10)", "cells_in_the_ending": 1, "outer_planes_before_relaxing": "N, W at 0.8 Å, N at 2.5 Å", "on_the_relaxed_bare_face": "each element's outermost atom lies at a depth of 0.0 Å for N and 0.7 Å for W", "bare_work_function_eV": 5.11}, "film": {"formula": "RhTe", "space_group": "P6_3/mmc", "lattice_lengths_A": [4.006, 4.006, 5.693], "face": "(10-10)", "cells_in_the_ending": 1, "outer_planes_before_relaxing": "Te, Rh₂ at 1.2 Å, Te at 2.3 Å", "on_the_relaxed_bare_face": "each element's outermost atom lies at a depth of 0.0 Å for Te and 1.3 Å for Rh", "note": "The lattice lengths are the unstrained crystal's, and the bare levels the strained film's.", "bare_work_function_eV": 4.8}, "fit": "3 cells of RhTe(10-10) on 8 of WN(10-10), with [0001] along [1-210], in 65.7 Å² and 128 atoms; the film is strained by −0.1% and −3.9% in the plane and +2.6% along its normal", "values": {"work_of_separation_J_per_m2": 0.45, "shortest_distance_across_A": 3.14, "contact_potential_eV": -0.32}, "standard_errors": {}, "definitions": {"work_of_separation_J_per_m2": "The energy to part the interface into two relaxed slabs, with the film still strained.", "shortest_distance_across_A": "The shortest distance between an atom of the substrate and one of the film.", "contact_potential_eV": "The film's work function less the substrate's, on the bare faces that join."}, "search": ["the learned potential PET-MAD, with D3's dispersion, relaxed 32 placings, and has a work of separation of 0.40 J/m² for this one", "WN ends, before relaxing and in one cell of its face, in N, W at 0.8 Å, N at 2.5 Å", "RhTe ends, before relaxing and in one cell of its face, in Te, Rh₂ at 1.2 Å, Te at 2.3 Å"], "other_endings": [], "bonding": "shortest distance across 3.14 Å (Te–N, the film's atom first); contacts within 1.17 times their covalent radii and 0.7 Å of both atoms' shortest: Te–W 1.5 per nm² at 3.38 Å", "structure": {"cell_A": [[5.69, 0.0, 0.0], [0.0, 11.551, 0.0], [0.0, 0.0, 40.32]], "symbols": "W N W N W N W N W N W N W N W N W N W N W N W N W N W N W N W N W N W N W N W N W N W N W N W N W N W N W N W N W N W N W N W N W N W N W N W N W N W N W N W N Te Rh Rh Te Te Rh Rh Te Te Rh Rh Te Te Rh Rh Te Te Rh Rh Te Te Rh Rh Te Te Rh Rh Te Te Rh Rh Te Te Rh Rh Te Te Rh Rh Te Te Rh Rh Te Te Rh Rh Te", "substrate_atoms": 80, "positions_from_the_learned_potential_A": [[0.0, 11.55, 7.06], [1.42, 1.44, 7.77], [1.42, 11.55, 9.43], [2.84, 1.45, 10.27], [0.0, 0.0, 11.91], [1.42, 1.44, 12.73], [1.42, 11.54, 14.38], [2.84, 1.44, 15.15], [5.69, 11.55, 16.81], [1.41, 1.45, 17.48], [0.0, 2.89, 7.06], [1.42, 4.33, 7.77], [1.42, 2.89, 9.43], [2.84, 4.33, 10.27], [0.0, 2.89, 11.91], [1.42, 4.33, 12.73], [1.42, 2.88, 14.37], [2.84, 4.34, 15.15], [0.0, 2.88, 16.79], [1.42, 4.31, 17.47], [0.0, 5.77, 7.06], [1.42, 7.22, 7.77], [1.42, 5.77, 9.43], [2.84, 7.22, 10.27], [0.0, 5.78, 11.91], [1.42, 7.22, 12.73], [1.42, 5.78, 14.38], [2.84, 7.23, 15.17], [5.69, 5.77, 16.8], [1.41, 7.2, 17.51], [0.0, 8.66, 7.06], [1.42, 10.11, 7.77], [1.42, 8.66, 9.43], [2.84, 10.11, 10.27], [0.0, 8.66, 11.91], [1.42, 10.11, 12.73], [1.42, 8.66, 14.39], [2.84, 10.11, 15.18], [0.0, 8.66, 16.83], [1.41, 10.11, 17.52], [2.85, 11.55, 7.06], [4.27, 1.44, 7.77], [4.27, 11.55, 9.43], [5.69, 1.45, 10.27], [2.84, 0.0, 11.91], [4.27, 1.44, 12.73], [4.26, 11.55, 14.38], [5.69, 1.44, 15.14], [2.84, 11.54, 16.84], [4.28, 1.46, 17.48], [2.85, 2.89, 7.06], [4.27, 4.33, 7.77], [4.27, 2.89, 9.43], [5.69, 4.33, 10.27], [2.84, 2.89, 11.91], [4.27, 4.33, 12.73], [4.26, 2.89, 14.37], [5.69, 4.34, 15.14], [2.84, 2.88, 16.79], [4.27, 4.31, 17.47], [2.85, 5.77, 7.06], [4.27, 7.22, 7.77], [4.27, 5.77, 9.43], [5.69, 7.22, 10.27], [2.84, 5.78, 11.91], [4.27, 7.22, 12.73], [4.26, 5.78, 14.38], [5.69, 7.23, 15.16], [2.84, 5.77, 16.83], [4.28, 7.2, 17.51], [2.85, 8.66, 7.06], [4.27, 10.11, 7.77], [4.27, 8.66, 9.43], [5.69, 10.11, 10.27], [2.84, 8.66, 11.91], [4.27, 10.11, 12.73], [4.26, 8.66, 14.39], [5.69, 10.1, 15.16], [2.84, 8.66, 16.87], [4.28, 10.11, 17.51], [0.02, 2.77, 33.26], [4.35, 4.69, 31.95], [1.4, 4.7, 31.95], [2.87, 6.62, 30.9], [0.03, 4.7, 29.71], [4.29, 6.62, 28.54], [1.45, 6.63, 28.54], [2.87, 4.7, 27.29], [0.03, 2.77, 26.19], [4.3, 4.69, 24.95], [1.44, 4.69, 24.94], [2.87, 6.62, 23.79], [0.03, 4.69, 22.57], [4.24, 2.77, 21.5], [1.5, 2.76, 21.5], [2.87, 4.75, 20.28], [0.02, 6.62, 33.26], [4.35, 8.54, 31.95], [1.4, 8.55, 31.95], [2.87, 10.47, 30.9], [0.03, 8.55, 29.71], [4.29, 10.47, 28.54], [1.45, 10.48, 28.54], [2.87, 8.55, 27.29], [0.03, 6.63, 26.19], [4.29, 8.55, 24.96], [1.45, 8.55, 24.96], [2.87, 10.48, 23.79], [0.03, 8.55, 22.61], [4.25, 6.64, 21.54], [1.5, 6.63, 21.54], [2.87, 8.56, 20.24], [0.02, 10.47, 33.26], [4.35, 0.84, 31.95], [1.4, 0.85, 31.95], [2.87, 2.77, 30.9], [0.03, 0.85, 29.71], [4.29, 2.77, 28.54], [1.45, 2.78, 28.54], [2.87, 0.85, 27.29], [0.03, 10.48, 26.19], [4.3, 0.85, 24.95], [1.44, 0.85, 24.95], [2.87, 2.77, 23.76], [0.03, 0.85, 22.57], [4.25, 10.46, 21.54], [1.49, 10.46, 21.54], [2.87, 0.79, 20.26]], "relaxed_positions_A": [[0.0, 11.55, 7.06], [1.42, 1.44, 7.77], [1.42, 11.55, 9.43], [2.84, 1.45, 10.27], [0.0, 0.0, 11.91], [1.42, 1.44, 12.73], [1.42, 11.54, 14.38], [2.84, 1.42, 15.15], [5.69, 11.56, 16.82], [1.41, 1.46, 17.51], [0.0, 2.89, 7.06], [1.42, 4.33, 7.77], [1.42, 2.89, 9.43], [2.84, 4.33, 10.27], [0.0, 2.89, 11.91], [1.42, 4.33, 12.73], [1.43, 2.89, 14.37], [2.84, 4.35, 15.14], [0.0, 2.89, 16.8], [1.42, 4.32, 17.5], [0.0, 5.77, 7.06], [1.42, 7.22, 7.77], [1.42, 5.77, 9.43], [2.84, 7.22, 10.27], [0.0, 5.78, 11.91], [1.42, 7.22, 12.73], [1.42, 5.78, 14.38], [2.84, 7.24, 15.18], [5.69, 5.77, 16.81], [1.41, 7.2, 17.53], [0.0, 8.66, 7.06], [1.42, 10.11, 7.77], [1.42, 8.66, 9.43], [2.84, 10.11, 10.27], [0.0, 8.66, 11.91], [1.42, 10.11, 12.73], [1.42, 8.66, 14.39], [2.84, 10.1, 15.18], [0.0, 8.66, 16.83], [1.41, 10.12, 17.54], [2.85, 11.55, 7.06], [4.27, 1.44, 7.77], [4.27, 11.55, 9.43], [5.69, 1.45, 10.27], [2.84, 0.0, 11.91], [4.27, 1.44, 12.73], [4.27, 11.55, 14.38], [5.69, 1.43, 15.15], [2.84, 11.55, 16.84], [4.28, 1.46, 17.51], [2.85, 2.89, 7.06], [4.27, 4.33, 7.77], [4.27, 2.89, 9.43], [5.69, 4.33, 10.27], [2.84, 2.89, 11.91], [4.27, 4.33, 12.73], [4.26, 2.89, 14.37], [5.69, 4.34, 15.14], [2.85, 2.89, 16.79], [4.28, 4.32, 17.5], [2.85, 5.77, 7.06], [4.27, 7.22, 7.77], [4.27, 5.77, 9.43], [5.69, 7.22, 10.27], [2.84, 5.78, 11.91], [4.27, 7.22, 12.73], [4.27, 5.78, 14.38], [5.69, 7.23, 15.16], [2.84, 5.78, 16.82], [4.28, 7.2, 17.53], [2.85, 8.66, 7.06], [4.27, 10.11, 7.77], [4.27, 8.66, 9.43], [5.69, 10.11, 10.27], [2.84, 8.66, 11.91], [4.27, 10.11, 12.73], [4.27, 8.67, 14.39], [5.69, 10.1, 15.16], [2.85, 8.66, 16.87], [4.28, 10.12, 17.54], [0.02, 2.77, 33.2], [4.34, 4.69, 31.89], [1.39, 4.7, 31.89], [2.87, 6.62, 30.85], [0.02, 4.7, 29.66], [4.29, 6.62, 28.48], [1.45, 6.62, 28.48], [2.87, 4.7, 27.24], [0.02, 2.77, 26.14], [4.29, 4.7, 24.92], [1.45, 4.7, 24.92], [2.87, 6.62, 23.74], [0.02, 4.69, 22.55], [4.26, 2.77, 21.5], [1.48, 2.77, 21.5], [2.87, 4.74, 20.27], [0.02, 6.62, 33.2], [4.34, 8.54, 31.89], [1.39, 8.55, 31.89], [2.87, 10.47, 30.85], [0.02, 8.55, 29.66], [4.29, 10.47, 28.48], [1.45, 10.48, 28.48], [2.87, 8.55, 27.24], [0.02, 6.62, 26.14], [4.29, 8.55, 24.92], [1.45, 8.55, 24.92], [2.87, 10.48, 23.74], [0.02, 8.55, 22.58], [4.27, 6.62, 21.52], [1.47, 6.62, 21.52], [2.87, 8.56, 20.25], [0.02, 10.47, 33.2], [4.34, 0.84, 31.89], [1.39, 0.85, 31.89], [2.87, 2.77, 30.85], [0.02, 0.85, 29.66], [4.29, 2.77, 28.48], [1.45, 2.77, 28.48], [2.87, 0.85, 27.24], [0.02, 10.47, 26.14], [4.29, 0.85, 24.92], [1.45, 0.85, 24.92], [2.87, 2.77, 23.73], [0.02, 0.86, 22.56], [4.27, 10.48, 21.52], [1.47, 10.48, 21.52], [2.87, 0.8, 20.26]], "largest_force_eV_per_A": 0.061}, "run_times": ["structure search with the learned potential PET-MAD and D3 (128 atoms): 178 s on 16 vCPUs (AMD EPYC).", "r²SCAN+rVV10 relaxation of a slab in our DFT code, 3 runs (48 to 128 atoms): 80 to 509 s each on 16 vCPUs (Intel Xeon).", "r²SCAN+rVV10 single point of a slab in our DFT code, 3 runs (48 to 128 atoms): 53 to 344 s each on 16 vCPUs (Intel Xeon)."]}